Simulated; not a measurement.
{"formula": "C11H9FN2O5", "space_group": "P-1", "property": "electric field gradients and quadrupole couplings", "method": {"name": "r²SCAN+rVV10", "program": "dft", "known_error": "In our tests on 74 crystals, 83 quadrupole couplings of various elements lay typically 10% from the measured ones, and within 25% four times in five, though small ones can be far off."}, "notes": ["The gradients are for atoms at rest. Vzz is the tensor's principal value of largest size. A coupling is the size of eQVzz/h, for the isotope's tabulated quadrupole moment Q (Stone, IAEA, INDC(NDS)-0833, 2021). A site's number counts its element's sites in the structure's order.", "Our tests had no ²H, and no ¹⁴N in a molecule. Where water or a CH₃, NH₃ or NH₄ group turns, a measured coupling is an average, and can be far smaller.", "The remaining notes are on the crystal's structure and ground state.", "In a crystal of molecules, the gap in r²SCAN+rVV10 was typically 35 to 45% narrower than by G₀W₀ in our tests."], "caution": "Some of these results are doubtful; see the notes after them.", "values": {"sites": {"C1": {"Vzz_1e21_V_per_m2": -3.25, "asymmetry": 0.52}, "C2": {"Vzz_1e21_V_per_m2": 4.26, "asymmetry": 0.36}, "C3": {"Vzz_1e21_V_per_m2": 2.1, "asymmetry": 0.34}, "C4": {"Vzz_1e21_V_per_m2": 3.45, "asymmetry": 0.11}, "C5": {"Vzz_1e21_V_per_m2": 2.09, "asymmetry": 0.5}, "C6": {"Vzz_1e21_V_per_m2": -3.75, "asymmetry": 0.34}, "C7": {"Vzz_1e21_V_per_m2": 2.82, "asymmetry": 0.86}, "C8": {"Vzz_1e21_V_per_m2": -1.31, "asymmetry": 0.91}, "C9": {"Vzz_1e21_V_per_m2": 3.41, "asymmetry": 0.1}, "C10": {"Vzz_1e21_V_per_m2": 3.64, "asymmetry": 0.92}, "C11": {"Vzz_1e21_V_per_m2": 1.84, "asymmetry": 0.34}, "H1": {"Vzz_1e21_V_per_m2": 2.9, "asymmetry": 0.07, "isotope": "2H", "quadrupole_coupling_size_MHz": 0.2, "highest_NQR_line_MHz": 0.154}, "H2": {"Vzz_1e21_V_per_m2": 2.95, "asymmetry": 0.21, "isotope": "2H", "quadrupole_coupling_size_MHz": 0.204, "highest_NQR_line_MHz": 0.164}, "H3": {"Vzz_1e21_V_per_m2": 2.87, "asymmetry": 0.04, "isotope": "2H", "quadrupole_coupling_size_MHz": 0.198, "highest_NQR_line_MHz": 0.151}, "H4": {"Vzz_1e21_V_per_m2": 2.76, "asymmetry": 0.07, "isotope": "2H", "quadrupole_coupling_size_MHz": 0.191, "highest_NQR_line_MHz": 0.146}, "H5": {"Vzz_1e21_V_per_m2": 2.89, "asymmetry": 0.05, "isotope": "2H", "quadrupole_coupling_size_MHz": 0.2, "highest_NQR_line_MHz": 0.152}, "H6": {"Vzz_1e21_V_per_m2": 2.22, "asymmetry": 0.17, "isotope": "2H", "quadrupole_coupling_size_MHz": 0.154, "highest_NQR_line_MHz": 0.122}, "H7": {"Vzz_1e21_V_per_m2": 2.87, "asymmetry": 0.09, "isotope": "2H", "quadrupole_coupling_size_MHz": 0.198, "highest_NQR_line_MHz": 0.153}, "H8": {"Vzz_1e21_V_per_m2": 3.24, "asymmetry": 0.13, "isotope": "2H", "quadrupole_coupling_size_MHz": 0.224, "highest_NQR_line_MHz": 0.175}, "H9": {"Vzz_1e21_V_per_m2": 2.55, "asymmetry": 0.21, "isotope": "2H", "quadrupole_coupling_size_MHz": 0.176, "highest_NQR_line_MHz": 0.141}, "O1": {"Vzz_1e21_V_per_m2": -11.9, "asymmetry": 0.98, "isotope": "17O", "quadrupole_coupling_size_MHz": 7.34, "highest_NQR_line_MHz": 1.95}, "O2": {"Vzz_1e21_V_per_m2": 14.5, "asymmetry": 0.52, "isotope": "17O", "quadrupole_coupling_size_MHz": 8.97, "highest_NQR_line_MHz": 2.57}, "O3": {"Vzz_1e21_V_per_m2": -12.8, "asymmetry": 0.5, "isotope": "17O", "quadrupole_coupling_size_MHz": 7.93, "highest_NQR_line_MHz": 2.28}, "O4": {"Vzz_1e21_V_per_m2": 12.5, "asymmetry": 0.25, "isotope": "17O", "quadrupole_coupling_size_MHz": 7.75, "highest_NQR_line_MHz": 2.3}, "O5": {"Vzz_1e21_V_per_m2": -13.7, "asymmetry": 0.5, "isotope": "17O", "quadrupole_coupling_size_MHz": 8.49, "highest_NQR_line_MHz": 2.44}, "N1": {"Vzz_1e21_V_per_m2": -5.97, "asymmetry": 0.54, "Vzz_axis": "at 89° to the line to its nearest atom, an H", "isotope": "14N", "quadrupole_coupling_size_MHz": 2.95, "highest_NQR_line_MHz": 2.61}, "N2": {"Vzz_1e21_V_per_m2": -5.62, "asymmetry": 0.59, "Vzz_axis": "at 90° to the line to its nearest atom, an H", "isotope": "14N", "quadrupole_coupling_size_MHz": 2.78, "highest_NQR_line_MHz": 2.49}, "F": {"Vzz_1e21_V_per_m2": 29.0, "asymmetry": 0.1}}}, "structure": {"cell": {"a": 6.751, "b": 8.51, "c": 10.298, "alpha": 68.94, "beta": 86.84, "gamma": 79.25}, "sites": [["C", "2i", 0.008, 0.397, 0.3075], ["C", "2i", 0.1688, 0.468, 0.249], ["C", "2i", 0.1662, 0.1316, 0.1159], ["C", "2i", 0.2116, 0.9699, 0.215], ["C", "2i", 0.2213, 0.1368, 0.4417], ["C", "2i", 0.3223, 0.2182, 0.0498], ["C", "2i", 0.3704, 0.3748, 0.2829], ["C", "2i", 0.4126, 0.8907, 0.2503], ["C", "2i", 0.4322, 0.0229, 0.8176], ["C", "2i", 0.4533, 0.7219, 0.3596], ["C", "2i", 0.4762, 0.8603, 0.9167], ["H", "2i", 0.0118, 0.1956, 0.0878], ["H", "2i", 0.0842, 0.8256, 0.5599], ["H", "2i", 0.0927, 0.9018, 0.2679], ["H", "2i", 0.1457, 0.5374, 0.7178], ["H", "2i", 0.2767, 0.0844, 0.7914], ["H", "2i", 0.3457, 0.4665, 0.541], ["H", "2i", 0.3571, 0.7925, 0.9695], ["H", "2i", 0.3836, 0.4244, 0.9056], ["H", "2i", 0.4776, 0.8621, 0.5916], ["O", "2i", 0.2446, 0.989, 0.5289], ["O", "2i", 0.2688, 0.3764, 0.9572], ["O", "2i", 0.3162, 0.6509, 0.427], ["O", "2i", 0.3548, 0.3491, 0.6162], ["O", "2i", 0.4737, 0.5719, 0.7658], ["N", "2i", 0.0362, 0.2342, 0.4021], ["N", "2i", 0.3805, 0.2116, 0.3798], ["F", "2i", 0.1477, 0.6279, 0.1575]], "relaxed_in": "r²SCAN+rVV10", "starting_structure": "a measured one from the Crystallography Open Database"}, "ground_state": {"method": "r²SCAN+rVV10", "program": "dft", "energy_above_hull_meV_per_atom": 202, "magnetic_order": "none"}, "notes_on_the_results": {"notes": ["By Löwdin's projections, N1's p orbital along the axis of Vzz holds 1.53 electrons, and the two across it 1.25 each on average; N2's p orbital along the axis of Vzz holds 1.53 electrons, and the two across it 1.26 each on average. These counts move charge from anions to cations, so they compare only between sites with like neighbours, and to about 0.03 electron. In our tests such counts followed large changes of a gradient, but not always those of about 10%.", "Where the asymmetry is near 1, Vzz's sign and axis say little.", "The remaining notes are on the crystal's structure and ground state.", "Its volume ends 5% smaller than in the measured structure from which it began. The calculation leaves out thermal and zero-point expansion."]}, "run_times": {"this_property": ["r²SCAN+rVV10 single point with electric field gradients (56 atoms, 90 k-points): 43 s on 16 vCPUs (Intel Xeon).", "r²SCAN+rVV10 single point (56 atoms, 90 k-points): 52 s on 16 vCPUs (Intel Xeon).", "Together these used 25 vCPU-minutes."]}}